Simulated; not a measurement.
{"formula": "Cu2O(PO4)", "space_group": "Pnnm", "property": "orbital make-up of the electronic states", "method": {"name": "r²SCAN, with Löwdin's projections of the states", "program": "our DFT code", "known_error": "In our tests on 61 crystals, our DFT code and VASP agreed within 0.05 eV on a centre and 1 point on a share nine times in ten, but another choice of orbitals often changes a share by 10 to 60% of itself, and typically moves a centre by 0.1 eV, or by 0.3 for an early metal's d and 0.7 for a metal's p."}, "notes": ["Our DFT code projects the states on free atoms' orbitals, made orthogonal by Löwdin's method, and our own script averages over energy, so counts and shares are approximate.", "A shell's centre is the mean energy of the middle 80% of its filled states, over all its element's atoms, and its marks are the means around their 10% and 90% points. Its count includes its share of the bonds, so a formally empty shell has one too.", "What a shell has below the lowest energy that is counted, as in the 2s bands of N, O and F, is left out, so its count can be short.", "Energies are from the valence-band top, and states are counted down to −12 eV. A shell may have gaps between its marks, so its centre is a mean and needn't be a level. Weight in a distant band can pull a mark far out, and the centre too.", "The shares of the highest filled and the lowest empty state are means over any states that are degenerate with them. Those within 0.3 eV can differ, since a flatter band nearby can outweigh that state.", "The rest of the states lies in shells that aren't named, such as most elements' outer s, or in no orbital, as between the atoms. Most metals' empty p shells aren't projected on, so their neighbours' counts and shares take in part of that weight.", "The remaining notes are on the crystal's structure and ground state.", "r²SCAN can choose the wrong magnetic order, or give one to a crystal that really has none."], "caution": "The crystal's structure or ground state is in some doubt; see the notes after the results.", "structure": {"cell": {"a": 7.959, "b": 8.49, "c": 5.682}, "sites": [["Cu", "4e", 0, 0, 0.246], ["Cu", "4g", 0.3485, 0.1118, 0], ["P", "4g", 0.2732, 0.7482, 0], ["O", "4g", 0.1198, 0.0827, 0], ["O", "4g", 0.3705, 0.5852, 0], ["O", "4g", 0.4075, 0.8816, 0], ["O", "8h", 0.1686, 0.7578, 0.2226]], "relaxed_in": "r²SCAN", "starting_structure": "a calculated one from the Alexandria database"}, "values": {"filled_shells": {"Cu 3d": {"electrons_per_atom": 9.1, "centre_eV": -2.54, "lower_mark_eV": -5.4, "upper_mark_eV": -0.7}, "P 3p": {"electrons_per_atom": 1.0, "centre_eV": -5.95, "lower_mark_eV": -7.8, "upper_mark_eV": -2.4}, "O 2p": {"electrons_per_atom": 5.0, "centre_eV": -3.95, "lower_mark_eV": -7.3, "upper_mark_eV": -0.9}}, "shares_within_0.3_eV_of_the_valence_band_top_percent": {"Cu 3d": 52, "O 2p": 45, "P 3p": 1, "the rest": 3}, "shares_within_0.3_eV_of_the_conduction_band_bottom_percent": {"Cu 3d": 48, "O 2p": 46, "the rest": 6}, "shares_of_the_highest_filled_state_percent": {"Cu 3d": 50, "O 2p": 47, "P 3p": 1, "the rest": 2}, "shares_of_the_lowest_empty_state_percent": {"Cu 3d": 51, "O 2p": 41, "the rest": 7}}, "ground_state": {"method": "r²SCAN", "program": "our DFT code", "energy_above_hull_meV_per_atom": 38, "magnetic_order": "antiferromagnetic"}, "notes_on_the_results": {"notes": ["The remaining notes are on the crystal's structure and ground state.", "In its magnetic order, a distortion shifts atoms by up to 0.01 Å, which is averaged out in the structure that is given.", "Without a U, the gap in r²SCAN of a compound with moments on an open d shell can be several times too narrow."]}, "run_times": {"this_property": ["Our DFT code, r²SCAN single point with density of states (64 atoms, 36 k-points, 252-point k-mesh for the density of states, spin-polarised): 9.8 min on 16 vCPUs (AMD EPYC)."]}}